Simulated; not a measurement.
{"formula": "Cs3Ce3MnS8", "space_group": "R-3m", "property": "relaxed structure and formation energy", "method": {"name": "r²SCAN+rVV10", "program": "dft", "known_error": "On compounds with a large volume per atom in our tests, it missed measured formation enthalpies by 0.06 eV per atom and volumes by 1.7% on average. Its competing phases and elements may have used any of our builds. Put on one zero, their energies agreed within 0.13 meV per atom in nine of ten, but about one magnetic run in fifty ended in another state."}, "notes": ["A learned potential took the relaxation's first steps, and DFT finished it. No distortion of lower symmetry was looked for, except any that an order of spins or orbitals brings, so the crystal may be unstable against one.", "The hull is built from a list of measured and predicted phases of these elements, in the same method. Most of those were relaxed by a learned potential and then loosely by DFT, which in a few left the potential's cell as it was.", "In our tests the cohesive energies of 22 transition metals missed by 0.4 eV per atom on average, and a compound carries its elements' errors in proportion.", "The states at the Fermi level are averaged over about 0.1 eV.", "A label such as S1 counts that element's sites, in the structure's order.", "Our list of phases has no other structure of this formula, so none was compared.", "r²SCAN leaves the 4f electron of trivalent Ce at the Fermi level, which can make an insulator a metal. A partly filled 4f shell has several states in r²SCAN, and a calculation can end in one that is up to 0.1 eV per atom above the lowest.", "Without a U, r²SCAN+rVV10 can turn an insulating sulfide or selenide with moments into a metal, as r²SCAN did GaV₄S₈ in our tests, though most such metals had no gap in HSE06 either.", "r²SCAN+rVV10 can give a metal moments that are too large, or that the real one lacks, and can choose the wrong order.", "The moment on Ce is the spin alone, without the orbital moment, which opposes the spin and is usually larger."], "values": {"formation_energy_eV_per_atom": -1.817, "energy_above_hull_meV_per_atom": 72, "cohesive_energy_eV_per_atom": 4.71, "band_gap_eV": 0.0, "states_at_fermi_level_per_eV_per_atom": 0.93, "unenhanced_sommerfeld_coefficient_mJ_per_K2_per_mol_of_atoms": 2.18, "density_g_per_cm3": 4.07, "volume_Å3_per_atom": 30.72, "magnetic_order": "ferromagnetic", "kind_of_order_is_decided_in_this_method": true, "net_moment_μB_per_formula_unit": 6.0, "dimensions_of_bonding": 3, "is_polar": false, "nearest_neighbours_Å": {"Mn–S": 2.69, "Ce–S": 2.76, "Cs–S": 3.45}, "neighbours": {"Cs": "6 S (2 at 3.45 and 4 at 3.51 Å)", "Ce": "6 S (4 at 2.76 and 2 at 2.79 Å) [CeS₆ octahedron, angles 82 to 98°]", "Mn": "6 S at 2.69 Å [MnS₆ octahedron, angles 85 to 95°]", "S1": "3 Ce at 2.79 Å and 3 Cs at 3.45 Å", "S2": "1 Mn at 2.69 Å, 2 Ce at 2.76 Å and 2 Cs at 3.51 Å"}, "lowest_mixture_of_other_formulas": [{"formula": "CsCeS2", "space_group": "P6_3/mmc", "share_of_atoms": 0.521, "formation_energy_eV_per_atom": -2.132, "structure_is_by_analogy": true}, {"formula": "CsCe2S6", "space_group": "Amm2", "share_of_atoms": 0.229, "formation_energy_eV_per_atom": -1.72, "structure_is_by_analogy": true}, {"formula": "Cs2Mn3S4", "space_group": "Ibam", "share_of_atoms": 0.2, "formation_energy_eV_per_atom": -1.342, "structure_is_from": "the Materials Project"}, {"formula": "Ce3S5", "space_group": "Pnma", "share_of_atoms": 0.051, "formation_energy_eV_per_atom": -2.321, "structure_is_by_analogy": true}], "energy_above_that_mixture_meV_per_atom": 72}, "structure": {"cell": {"a": 8.105, "c": 24.298}, "sites": [["Cs", "9d", 0.5, 0, 0.5], ["Ce", "9e", 0.5, 0, 0], ["Mn", "3a", 0, 0, 0], ["S", "6c", 0, 0, 0.2712], ["S", "18h", 0.1627, 0.8373, 0.0582]], "relaxed_in": "r²SCAN+rVV10", "before_relaxation": {"source": "a calculated one from the Alexandria database", "space_group": "R-3m", "cell": {"a": 8.176, "c": 24.421}, "sites": [["Cs", "9d", 0.5, 0, 0.5], ["Ce", "9e", 0.5, 0, 0], ["Mn", "3a", 0, 0, 0], ["S", "6c", 0, 0, 0.2717], ["S", "18h", 0.1618, 0.8382, 0.0572]]}}, "notes_on_the_results": {"notes": ["Through its 6 S, Ce shares edges with 4 Ce and 2 Mn. Through its 6 S, Mn shares edges with 6 Ce. That count leaves out Cs.", "The formation energy is relative to bcc Cs, fcc Ce, antiferromagnetic δ-Mn (lower in r²SCAN+rVV10 than its usual form) and orthorhombic S₈.", "Any gap is under 0.05 eV. Its Fermi level lies less than 0.1 eV below a gap of about 0.4 eV, with 2 holes between them for every 15 atoms."]}, "run_times": {"relaxation_and_ground_state": ["The learned potential PET-OMat, first guess at the structure, which DFT may not use (15 atoms): 9 s on 4 vCPUs (AMD EPYC).", "r²SCAN+rVV10 single point, 2 runs (15 atoms, 25 k-points, spin-polarised): 2.8 min (light settings) and 5.8 min on 4 vCPUs (Intel Xeon).", "r²SCAN+rVV10 single point, 7 runs (spin-polarised): from 68 s (30 atoms, 49 k-points, light settings) to 2.1 min (60 atoms, 25 k-points, light settings) on 16 vCPUs (Intel Xeon), summing to 11 min.", "r²SCAN+rVV10 relaxation (15 atoms, 108 k-points, spin-polarised, 5 steps): 2.8 min on 16 vCPUs (Intel Xeon).", "r²SCAN+rVV10 single point, 8 runs (spin-polarised): from 12 s (15 atoms, 25 k-points, light settings) to 1.9 min (30 atoms, 64 k-points, light settings) on 16 vCPUs (Intel Xeon), summing to 5.5 min.", "r²SCAN+rVV10 single point with band energies, 2 runs (15 atoms, 200 k-points, spin-polarised): 91 s (bands at 66 k-points) and 2.7 min (bands at 30 k-points) on 16 vCPUs.", "Together these used 6.9 vCPU-hours."]}}